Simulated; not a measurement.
{"formula": "V2O3(SeO3)2", "space_group": "P2_1/c", "property": "Bader charges", "method": {"name": "r²SCAN, with Bader's analysis of the density", "program": "our DFT code", "known_error": "In our tests on over 100 crystals, our DFT code's and VASP's mean charges of an element differed by 0.01 e in the median, and by about 0.3 e at most, in perchlorates, where our DFT code's match a calculation with all the electrons."}, "notes": ["Sites are numbered by element in the order of the structure's list, and are given only where an element's atoms differ by 0.05 e or more.", "A Bader charge is not an oxidation state: in a salt it's usually smaller, and in an alloy it also counts how the atoms share the space.", "Our own script averages the atoms' charges, and gives any maximum of the density on a bond between two like atoms of a non-metal or metalloid to those atoms.", "The remaining notes are on the crystal's structure and ground state.", "In our tests on thirteen oxides of pentavalent V, the gap in r²SCAN was from 13% narrower than the measured one to 30% wider, and more often wider."], "structure": {"cell": {"a": 8.058, "b": 10.355, "c": 10.423, "beta": 126.72}, "sites": [["V", "4e", 0.0188, 0.1032, 0.2934], ["V", "4e", 0.3721, 0.0312, 0.7167], ["Se", "4e", 0.2445, 0.3366, 0.6329], ["Se", "4e", 0.3166, 0.6559, 0.8764], ["O", "4e", 0.0865, 0.7265, 0.7269], ["O", "4e", 0.1046, 0.5491, 0.3817], ["O", "4e", 0.1381, 0.5444, 0.149], ["O", "4e", 0.223, 0.5298, 0.926], ["O", "4e", 0.2358, 0.186, 0.2903], ["O", "4e", 0.2435, 0.1777, 0.577], ["O", "4e", 0.3682, 0.5747, 0.7641], ["O", "4e", 0.4479, 0.0886, 0.8823], ["O", "4e", 0.4955, 0.6388, 0.2666]], "relaxed_in": "r²SCAN", "starting_structure": "a measured one from the Crystallography Open Database"}, "values": {"mean_charges_e": {"V": 2.31, "Se": 2.16, "O": -0.99}, "charges_of_unlike_sites_e": {"O1": -1.08, "O2": -0.7, "O3": -0.95, "O4": -1.12, "O5": -1.08, "O6": -1.12, "O7": -1.13, "O8": -0.67, "O9": -1.09}, "mean_basin_volumes_Å3": {"V": 6.8, "Se": 14.9, "O": 14.4}}, "ground_state": {"method": "r²SCAN", "program": "our DFT code", "energy_above_hull_meV_per_atom": 0, "magnetic_order": "none"}, "run_times": {"this_property": ["Our DFT code, r²SCAN single point with Bader charges (52 atoms, 60 k-points): 53 s on 16 vCPUs (AMD EPYC)."]}}